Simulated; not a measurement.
{"formula": "Mn3NiP2", "space_group": "Pmc2_1", "property": "magnetic ground state among collinear orders", "method": {"name": "r²SCAN", "program": "dft", "known_error": "On metals of V to Ni other than oxides and halides in our tests, it told rightly whether a magnet has a net moment or is an antiferromagnet in 82 of 96, made strong magnets' net moments 14% too large on average, and gave moments to 13 of 22 that have no magnetic order. Its competing phases and elements may have used any of our builds. Put on one zero, their energies agreed within 0.13 meV per atom in nine of ten, but about one magnetic run in fifty ended in another state."}, "notes": ["The moments are spins alone, and a site's is that within a sphere whose radius is about 0.4 of its atom's shortest bond.", "A label such as Mn1 counts that element's sites, in the structure's order.", "The polarisation is averaged over about 0.1 eV.", "Moments that are too large can reverse the polarisation's sign, as they do in iron.", "In our tests r²SCAN made most magnetic metals' net moments too large, a few by over half. A weak moment can be several times too large, and even a large one may not be real.", "r²SCAN's large moments on Mn made several metals' volumes over 5% too large in our tests."], "caution": "Some of these results are doubtful; see the notes after them.", "values": {"magnetic_order": "ferrimagnetic", "kind_of_order_is_decided_in_this_method": true, "net_moment_μB_per_formula_unit": 4.99, "magnetisation_T": 0.77, "site_moments_μB": {"Mn1": 3.69, "Mn2": -2.6, "Mn3": 3.68, "Ni": 0.18}, "spin_polarisation_at_fermi_level_percent": 65, "list_of_orders": [{"order": "the ground state's order (spins opposed in all of the Mn2–Mn3 pairs at 2.76 Å, all of the Mn1–Mn2 pairs at 2.81 Å, all of the Mn2–Mn3 pairs at 2.81 Å and all of the Mn1–Mn2 pairs at 2.89 Å)", "energy_meV_per_magnetic_atom": -148}, {"order": "spins opposed in all of the Mn2–Mn3 pairs at 2.76 Å, none of the Mn1–Mn2 pairs at 2.81 Å, all of the Mn2–Mn3 pairs at 2.81 Å and all of the Mn1–Mn2 pairs at 2.89 Å", "energy_meV_per_magnetic_atom": -133}, {"order": "spins opposed in none of the Mn2–Mn3 pairs at 2.76 Å, none of the Mn1–Mn2 pairs at 2.81 Å, all of the Mn2–Mn3 pairs at 2.81 Å and all of the Mn1–Mn2 pairs at 2.89 Å", "energy_meV_per_magnetic_atom": -104}, {"order": "parallel spins", "energy_meV_per_magnetic_atom": 0}]}, "structure": {"cell": {"a": 3.596, "b": 6.905, "c": 6.117}, "sites": [["Mn", "2a", 0, 0.0789, 0], ["Mn", "2a", 0, 0.3162, 0.3888], ["Mn", "2b", 0.5, 0.4186, 0.0549], ["Ni", "2b", 0.5, 0.1846, 0.6717], ["P", "2a", 0, 0.3715, 0.7666], ["P", "2b", 0.5, 0.1225, 0.2937]], "relaxed_in": "r²SCAN", "starting_structure": "a calculated one from the Materials Project"}, "ground_state": {"method": "r²SCAN", "program": "dft", "energy_above_hull_meV_per_atom": 0}, "notes_on_the_results": {"notes": ["By their coarse meshes of k-points, the list's energies can be several meV off.", "Spins are opposed in all of the Mn2–Mn3 pairs at 2.76 Å and in all of the Mn1–Mn2 pairs at 2.81 Å.", "This is the lowest state found from 63 collinear starts. The list's distances and energies, per Mn, are from rougher runs with fewer k-points, on one structure close to the final one. With the two compared states relaxed and with the full k-points, this state lies 79 meV per Mn below parallel spins. The list leaves out further states, from −99 up."]}}